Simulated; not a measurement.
{"formula": "SrLaInO4", "space_group": "Pca2_1", "property": "band gap under pressure", "method": {"name": "r²SCAN, from cells of slightly less and more volume with the shape and atoms relaxed, at 0 K", "program": "dft", "known_error": "In our tests of r²SCAN on nine mostly stiff crystals without moments, the gap's dE/d ln V was on average 1.0 eV from the measured one and its dE/dP 7 meV per GPa, though a soft crystal's error per GPa can be many times that."}, "notes": ["The remaining notes are on the crystal's structure and ground state.", "The gap in r²SCAN is typically 20 to 30% too narrow, by our tests."], "values": {"gap_slope_with_pressure_meV_per_GPa": 41.2, "gap_slope_with_log_volume_eV": -4.86, "least_direct_gap_slope_with_log_volume_eV": -4.86, "hydrostatic_bulk_modulus_GPa": 118}, "structure": {"cell": {"a": 12.557, "b": 5.945, "c": 5.86}, "sites": [["Sr", "4a", 0.1477, 0.2067, 0], ["La", "4a", 0.146, 0.6932, 0.4808], ["In", "4a", 0.0005, 0.2461, 0.4895], ["O", "4a", 0.0281, 0.46, 0.7804], ["O", "4a", 0.0324, 0.9511, 0.69], ["O", "4a", 0.1696, 0.3008, 0.4138], ["O", "4a", 0.1744, 0.7756, 0.0823]], "relaxed_in": "r²SCAN", "starting_structure": "a calculated one from the Materials Project"}, "ground_state": {"method": "r²SCAN", "program": "dft", "energy_above_hull_meV_per_atom": 35, "band_gap_eV": 3.49, "magnetic_order": "none"}, "notes_on_the_results": {"notes": ["With 2% less and more volume (steps of 0.02 in ln V), and the shape and atoms relaxed, the pressure changes by +2.47 and −2.25 GPa, which is a bulk modulus of 118 GPa. Each 1% of volume changes a by 0.22%, b by 0.46% and c by 0.31%.", "The r²SCAN gap changes by +97 meV when squeezed and by −98 meV when stretched, so dE/d ln V is −4.86 eV and dE/dP is 41.2 meV per GPa.", "The gap stays direct, so the least direct gap has nearly the same slope."]}, "run_times": {"this_property": ["r²SCAN relaxation in a fixed cell, 6 runs (28 atoms, 100 k-points): from 23 s (3 steps) to 2.1 min (5 steps) on 16 vCPUs, summing to 6.2 min.", "r²SCAN single point with band energies, 3 runs (28 atoms, 24 k-points, bands at 28 k-points): 14 to 26 s each on 16 vCPUs, summing to 56 s.", "Together these used 1.9 vCPU-hours."]}}